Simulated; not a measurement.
{"material": "antimonene on BiOBr", "family": "stacked monolayers of unlike semiconductors", "design": {"first": "BiOBr", "second": "antimonene"}, "what": "The band offsets of one monolayer on another. The barrier for an electron is the second sheet's conduction edge less the first's, and for a hole the first's valence edge less the second's. Where a sheet's two faces are of different elements, the one named last faces the other sheet. A polar sheet's free structure may be given either way up. No sheet's stability was tested. Structures are Cartesian, in Å.", "method": "The programs are VASP 6.6.1 (our patched build r9) and our DFT code, both without spin polarisation. Each free sheet is relaxed in r²SCAN+rVV10 in VASP, within its structure type, after a rough relaxation in PBEsol. Its band edges against the vacuum are from HSE06 in VASP, plus a shift by spin–orbit coupling. Its r²SCAN edges, which are given for comparison, are also VASP's, without the coupling. For BiOBr, the spin–orbit shift is the difference between HSE06's bands with and without the coupling, in our DFT code. That sheet's bands are then interpolated onto a finer k-mesh, with the help of r²SCAN's bands with the coupling, also from our DFT code. For antimonene, the spin–orbit shift is from r²SCAN in VASP. A slightly strained common cell gives the spacing, the binding and the dipole that joining makes, which is added to the offsets. The stack is relaxed in r²SCAN+rVV10 in VASP, with no dipole correction, and then in our DFT code, with a dipole correction, to forces of 0.03 eV/Å. Its binding and dipole are from single points in r²SCAN+rVV10 in our DFT code, with a dipole correction and without spin–orbit coupling. The common cell stands for a twisted or incommensurate stack, on which the spacing and binding depend. The sheets' mixing of states and screening of each other are left out, as are excitons, and an alloy is one ordered cell. The check against measurements used only VASP, with spin–orbit shifts from r²SCAN, so the steps in our DFT code are untested against measurement.", "check_against_measurements": {"summary": "No barrier for electrons was scored against a measurement in this family. Five between dichalcogenides of Mo, W or Pt were missed by 0.07 eV on average (Baranowski 2017, Li 2021, Catanzaro 2023, Zhao 2024, Zhang 2025). The one that was found for another sheet, from MoS₂ into BN, is converted from two measurements for holes that disagree (Xing 2020, Huberich 2026), and the calculation is 1.3 eV under their mean. The barrier for holes failed its check, mostly through doubtful measurements that it missed by up to 2.8 eV, as from WSe₂ into SnS₂ (Zribi 2019). It was 0.4 to 0.5 eV too small into BN from three dichalcogenides (Ulstrup 2019, Sushko 2020, Magorrian 2022), and 0.4 too large from MoSe₂ into PbI₂ (Xiao 2020). From WS₂ into GaS it is 0.97 eV, against 0.58 for stoichiometric GaS and 0.92 for a sulphur-poor film (Lu 2021). The least change below is a guess from those misses. No binding energy was checked.", "properties": {"barrier for electrons": {"bar": "unchecked", "least_change_taken_as_resolved": "0.6 eV"}}, "failed": {"barrier for holes": "an error in a change of 1.12 eV, against a bar of 0.35 and 1.07 for predicting no change, mostly through three doubtful measurements among nine"}}, "caution": "Some of these results are doubtful; see the notes after them.", "first": {"name": "BiOBr", "formula": "BiOBr", "structure_type": "square, like PbFCl", "edges_against_the_facing_vacuum_eV": {"r2SCAN": {"valence": -7.564, "conduction": -4.671}, "HSE06": {"valence": -7.965, "conduction": -4.554}, "HSE06_with_spin_orbit_shift": {"valence": -7.894, "conduction": -4.886}}, "edges_in_this_cell's_zone": ["0.43 Å⁻¹ from Γ", "Γ"], "gap_eV": 3.008, "least_direct_gap_eV": 3.494, "vacuum_rise_from_far_to_facing_side_eV": 0.0, "before_relaxing": {"symbols": ["Br", "Bi", "O", "O", "Bi", "Br"], "cell": [[3.876, 0.0, 0.0], [0.0, 3.876, 0.0], [0.0, 0.0, 19.5568]], "positions": [[0.0, 1.938, 7.0], [1.938, 0.0, 8.57], [0.0, 0.0, 9.7784], [1.938, 1.938, 9.7784], [0.0, 1.938, 10.9868], [1.938, 0.0, 12.5568]]}, "relaxed": {"symbols": ["Br", "Bi", "O", "O", "Bi", "Br"], "cell": [[3.898325, 0.0, 0.0], [0.0, 3.898325, 0.0], [0.0, 0.0, 19.696938]], "positions": [[0.0, 1.949162, 7.0], [1.949162, 0.0, 8.593389], [0.0, 0.0, 9.848469], [1.949162, 1.949162, 9.848469], [0.0, 1.949162, 11.103549], [1.949162, 0.0, 12.696938]]}}, "second": {"name": "antimonene", "formula": "Sb", "structure_type": "a buckled honeycomb", "edges_against_the_facing_vacuum_eV": {"r2SCAN": {"valence": -5.048, "conduction": -3.543}, "HSE06": {"valence": -5.178, "conduction": -3.441}, "HSE06_with_spin_orbit_shift": {"valence": -4.907, "conduction": -3.442}}, "edges_in_this_cell's_zone": ["Γ", "0.59 Å⁻¹ from Γ"], "gap_eV": 1.466, "least_direct_gap_eV": 1.919, "vacuum_rise_from_far_to_facing_side_eV": -0.0, "before_relaxing": {"symbols": ["Sb", "Sb"], "cell": [[4.292, 0.0, 0.0], [-2.146, 3.716981, 0.0], [0.0, 0.0, 15.506512]], "positions": [[0.0, 0.0, 7.0], [0.0, 2.477987, 8.506512]]}, "relaxed": {"symbols": ["Sb", "Sb"], "cell": [[4.071427, 0.0, 0.0], [-2.035714, 3.525959, 0.0], [0.0, 0.0, 15.631252]], "positions": [[0.0, 0.0, 7.0], [0.0, 2.35064, 8.631252]]}}, "alignment": "type III, with the conduction edge of BiOBr 0.01 eV below the valence edge of antimonene", "barriers_from_first_into_second_eV": {"electron": 1.478, "hole": -3.02}, "stack": {"principal_strains": [[0.0129, -0.0065], [0.0067, -0.0124]], "spacing_A": 3.547, "rigid_binding_meV_per_A2": 11.4, "rise_of_second_sheet_by_the_dipole_eV": 0.033, "before_relaxing": {"symbols": ["Br", "Bi", "O", "O", "Bi", "Br", "Br", "Bi", "O", "O", "Bi", "Br", "Br", "Bi", "O", "O", "Bi", "Br", "Br", "Bi", "O", "O", "Bi", "Br", "Br", "Bi", "O", "O", "Bi", "Br", "Br", "Bi", "O", "O", "Bi", "Br", "Br", "Bi", "O", "O", "Bi", "Br", "Br", "Bi", "O", "O", "Bi", "Br", "Br", "Bi", "O", "O", "Bi", "Br", "Br", "Bi", "O", "O", "Bi", "Br", "Br", "Bi", "O", "O", "Bi", "Br", "Br", "Bi", "O", "O", "Bi", "Br", "Br", "Bi", "O", "O", "Bi", "Br", "Br", "Bi", "O", "O", "Bi", "Br", "Sb", "Sb", "Sb", "Sb", "Sb", "Sb", "Sb", "Sb", "Sb", "Sb", "Sb", "Sb", "Sb", "Sb", "Sb", "Sb", "Sb", "Sb", "Sb", "Sb", "Sb", "Sb", "Sb", "Sb", "Sb", "Sb", "Sb", "Sb", "Sb", "Sb"], "cell": [[12.271064, 0.0, 0.0], [-2.251585, 17.446394, 0.0], [0.0, 0.0, 25.22519]], "positions": [[9.239482, 3.115428, 7.0], [8.041323, 5.607769, 8.593389], [9.874745, 4.984684, 9.848469], [7.40606, 3.738513, 9.848469], [9.239482, 3.115428, 11.103549], [8.041323, 5.607769, 12.696938], [5.71737, 16.823309, 7.0], [6.770796, 1.869256, 8.593389], [8.604218, 1.246171, 9.848469], [6.135533, 0.0, 9.848469], [5.71737, 16.823309, 11.103549], [6.770796, 1.869256, 12.696938], [8.11369, 11.838625, 7.0], [6.91553, 14.330966, 8.593389], [8.748953, 13.707881, 9.848469], [6.280267, 12.46171, 9.848469], [8.11369, 11.838625, 11.103549], [6.91553, 14.330966, 12.696938], [6.843163, 8.100112, 7.0], [5.645004, 10.592453, 8.593389], [7.478426, 9.969368, 9.848469], [5.00974, 8.723197, 9.848469], [6.843163, 8.100112, 11.103549], [5.645004, 10.592453, 12.696938], [5.572636, 4.361599, 7.0], [4.374477, 6.85394, 8.593389], [6.207899, 6.230855, 9.848469], [3.739214, 4.984684, 9.848469], [5.572636, 4.361599, 11.103549], [4.374477, 6.85394, 12.696938], [4.302109, 0.623086, 7.0], [3.10395, 3.115427, 8.593389], [4.937373, 2.492342, 9.848469], [2.468687, 1.246171, 9.848469], [4.302109, 0.623086, 11.103549], [3.10395, 3.115427, 12.696938], [4.446844, 13.084796, 7.0], [3.248684, 15.577137, 8.593389], [5.082107, 14.954052, 9.848469], [2.613421, 13.707881, 9.848469], [4.446844, 13.084796, 11.103549], [3.248684, 15.577137, 12.696938], [3.176317, 9.346283, 7.0], [1.978158, 11.838624, 8.593389], [3.81158, 11.215539, 9.848469], [1.342895, 9.969368, 9.848469], [3.176317, 9.346283, 11.103549], [1.978158, 11.838624, 12.696938], [1.90579, 5.60777, 7.0], [0.707631, 8.100111, 8.593389], [2.541053, 7.477026, 9.848469], [0.072368, 6.230855, 9.848469], [1.90579, 5.60777, 11.103549], [0.707631, 8.100111, 12.696938], [0.635264, 1.869257, 7.0], [-0.562896, 4.361598, 8.593389], [1.270527, 3.738513, 9.848469], [11.072905, 2.492342, 9.848469], [0.635264, 1.869257, 11.103549], [-0.562896, 4.361598, 12.696938], [9.384216, 15.577138, 7.0], [10.437642, 0.623085, 8.593389], [0.0, 0.0, 9.848469], [7.550794, 16.200223, 9.848469], [9.384216, 15.577138, 11.103549], [10.437642, 0.623085, 12.696938], [0.779998, 14.330967, 7.0], [-0.418161, 16.823308, 8.593389], [1.415261, 16.200223, 9.848469], [-1.053425, 14.954052, 9.848469], [0.779998, 14.330967, 11.103549], [-0.418161, 16.823308, 12.696938], [-0.490529, 10.592454, 7.0], [-1.688688, 13.084795, 8.593389], [0.144734, 12.46171, 9.848469], [9.947113, 11.215539, 9.848469], [-0.490529, 10.592454, 11.103549], [-1.688688, 13.084795, 12.696938], [10.510009, 6.853941, 7.0], [9.311849, 9.346282, 8.593389], [-1.125792, 8.723197, 9.848469], [8.676586, 7.477026, 9.848469], [10.510009, 6.853941, 11.103549], [9.311849, 9.346282, 12.696938], [8.325584, 14.127115, 18.22519], [8.353104, 11.800928, 16.593938], [10.412042, 10.637836, 18.22519], [10.439563, 8.31165, 16.593938], [4.235229, 14.127115, 18.22519], [4.26275, 11.800928, 16.593938], [6.321688, 10.637836, 18.22519], [6.349208, 8.31165, 16.593938], [8.408147, 7.148557, 18.22519], [8.435667, 4.822371, 16.593938], [10.494605, 3.659279, 18.22519], [10.522126, 1.333092, 16.593938], [0.144874, 14.127115, 18.22519], [0.172395, 11.800928, 16.593938], [2.231333, 10.637836, 18.22519], [2.258854, 8.31165, 16.593938], [4.317792, 7.148557, 18.22519], [4.345312, 4.822371, 16.593938], [6.404251, 3.659279, 18.22519], [6.431771, 1.333092, 16.593938], [8.49071, 0.17, 18.22519], [6.266645, 15.290207, 16.593938], [0.227437, 7.148557, 18.22519], [0.254958, 4.822371, 16.593938], [2.313896, 3.659279, 18.22519], [2.341417, 1.333092, 16.593938], [4.400355, 0.17, 18.22519], [2.176291, 15.290207, 16.593938], [0.31, 0.17, 18.22519], [10.357, 15.290207, 16.593938]]}, "relaxed": {"symbols": ["Br", "Bi", "O", "O", "Bi", "Br", "Br", "Bi", "O", "O", "Bi", "Br", "Br", "Bi", "O", "O", "Bi", "Br", "Br", "Bi", "O", "O", "Bi", "Br", "Br", "Bi", "O", "O", "Bi", "Br", "Br", "Bi", "O", "O", "Bi", "Br", "Br", "Bi", "O", "O", "Bi", "Br", "Br", "Bi", "O", "O", "Bi", "Br", "Br", "Bi", "O", "O", "Bi", "Br", "Br", "Bi", "O", "O", "Bi", "Br", "Br", "Bi", "O", "O", "Bi", "Br", "Br", "Bi", "O", "O", "Bi", "Br", "Br", "Bi", "O", "O", "Bi", "Br", "Br", "Bi", "O", "O", "Bi", "Br", "Sb", "Sb", "Sb", "Sb", "Sb", "Sb", "Sb", "Sb", "Sb", "Sb", "Sb", "Sb", "Sb", "Sb", "Sb", "Sb", "Sb", "Sb", "Sb", "Sb", "Sb", "Sb", "Sb", "Sb", "Sb", "Sb", "Sb", "Sb", "Sb", "Sb"], "cell": [[12.271064, 0.0, 0.0], [-2.251585, 17.446394, 0.0], [0.0, 0.0, 25.0367]], "positions": [[9.211517, 3.122842, 7.053922], [8.010207, 5.6152, 8.637918], [9.841569, 4.989963, 9.892847], [7.374537, 3.749436, 9.874934], [9.212477, 3.12226, 11.129909], [7.996073, 5.64119, 12.708433], [5.69517, 16.834201, 7.053591], [6.744154, 1.876955, 8.64012], [8.579632, 1.254405, 9.892891], [6.113262, 0.011594, 9.876362], [5.693353, 16.830656, 11.13097], [6.749922, 1.896458, 12.71189], [8.09436, 11.846693, 7.049844], [6.896938, 14.340138, 8.637382], [8.733482, 13.718293, 9.894708], [6.261029, 12.468342, 9.86902], [8.091284, 11.84779, 11.134444], [6.911434, 14.315637, 12.708648], [6.812018, 8.105904, 7.050747], [5.624414, 10.602416, 8.635957], [7.453088, 9.977363, 9.892306], [4.979264, 8.729414, 9.870269], [6.816784, 8.107897, 11.133003], [5.631961, 10.585127, 12.705398], [5.53929, 4.369952, 7.05362], [4.347599, 6.861629, 8.636609], [6.173414, 6.236508, 9.894931], [3.705472, 4.992165, 9.87733], [5.543393, 4.36864, 11.133612], [4.326979, 6.857224, 12.723395], [4.277705, 0.634022, 7.05513], [3.076328, 3.121673, 8.639461], [4.907381, 2.50246, 9.8988], [2.444359, 1.254506, 9.879472], [4.274995, 0.632154, 11.135273], [3.061972, 3.126319, 12.730893], [4.424383, 13.093055, 7.052904], [3.228791, 15.586423, 8.639225], [5.065706, 14.964342, 9.893095], [2.595906, 13.717551, 9.872545], [4.425406, 13.092238, 11.128783], [3.261966, 15.590073, 12.703815], [3.146653, 9.351613, 7.053949], [1.957719, 11.848259, 8.636517], [3.790742, 11.221039, 9.894103], [1.317298, 9.976682, 9.871384], [3.152609, 9.351565, 11.125365], [1.982766, 11.843862, 12.695774], [1.873056, 5.613692, 7.055298], [0.678827, 8.106872, 8.637099], [2.510076, 7.480684, 9.897482], [0.039482, 6.236259, 9.873077], [1.8807, 5.612376, 11.13055], [0.649892, 8.10413, 12.699401], [0.610946, 1.876616, 7.055019], [-0.592492, 4.368063, 8.638986], [1.24069, 3.742868, 9.899178], [11.045117, 2.496835, 9.875841], [0.610502, 1.875995, 11.134185], [-0.624747, 4.361245, 12.705589], [9.368245, 15.585981, 7.052675], [10.413683, 0.630536, 8.638762], [-0.019417, 0.007066, 9.897276], [7.532224, 16.205719, 9.874019], [9.36289, 15.586583, 11.133176], [10.412289, 0.612245, 12.711266], [0.763093, 14.340691, 7.054572], [-0.440677, 16.83152, 8.638449], [1.395702, 16.211967, 9.899794], [-1.06888, 14.962803, 9.875946], [0.75601, 14.342396, 11.129456], [-0.422092, 16.834692, 12.728376], [-0.511467, 10.599878, 7.053324], [-1.711722, 13.092897, 8.636387], [0.125482, 12.473057, 9.897321], [9.92749, 11.225188, 9.870427], [-0.513971, 10.602855, 11.124745], [-1.693236, 13.099366, 12.72237], [10.481935, 6.859806, 7.053207], [9.283515, 9.354305, 8.636274], [-1.155241, 8.732905, 9.894529], [8.645518, 7.486734, 9.868874], [10.482564, 6.861361, 11.128155], [9.267097, 9.369504, 12.705149], [8.360525, 14.018235, 17.719663], [8.394144, 11.823903, 15.891582], [10.390508, 10.595825, 17.548037], [10.57144, 8.170688, 16.058154], [4.290064, 14.064423, 17.893648], [4.28525, 11.895865, 16.045342], [6.387428, 10.605768, 17.499702], [6.452745, 8.212475, 15.946517], [8.468805, 7.181586, 17.706229], [8.560831, 4.658489, 16.39149], [10.610066, 3.715858, 18.151146], [10.585323, 1.349267, 16.570855], [0.109187, 14.025836, 17.828409], [0.222209, 11.796144, 16.055135], [2.294254, 10.654743, 17.668039], [2.368551, 8.274627, 16.105396], [4.464384, 7.189807, 17.718017], [4.458728, 4.708917, 16.320197], [6.47383, 3.685496, 18.077687], [6.502709, 1.259982, 16.589839], [8.578733, 0.12255, 18.19266], [6.274333, 15.405145, 16.340774], [0.34393, 7.230616, 17.829212], [0.370163, 4.754728, 16.428797], [2.446501, 3.679276, 18.066347], [2.428737, 1.303576, 16.495569], [4.420144, 0.102304, 18.159803], [2.203188, 15.317074, 16.391708], [0.385835, 0.084568, 18.074143], [-1.871889, 15.347676, 16.238827]]}}, "notes_on_the_results": {"warnings": ["Whatever its alignment is said to be, the junction has next to no gap, by HSE06's or r²SCAN's edges or at the k-points of the strained stack. Electrons can then cross between the sheets, which the stack's coarse k-mesh counts badly, so the dipole, the barriers and the type of alignment are unreliable.", "In this cell antimonene ripples by 0.7 Å from crest to trough, in r²SCAN+rVV10. The spacing is between the faces' mean heights, and the binding is against the sheets held in that shape."]}, "run_times": ["HSE06 bands of a free sheet in our DFT code, on 12×12 k-points (6 atoms): 75 s on 16 vCPUs (Intel Xeon).", "HSE06 bands of a free sheet with spin–orbit coupling in our DFT code, on 12×12 k-points (6 atoms): 944 s on 16 vCPUs (Intel Xeon).", "r²SCAN bands of a free sheet with spin–orbit coupling in our DFT code, on 24×24 k-points (6 atoms): 64 s on 16 vCPUs (Intel Xeon).", "relaxation in r²SCAN+rVV10, in our DFT code (114 atoms): 208 s on 16 vCPUs (AMD EPYC).", "single point in r²SCAN+rVV10, in our DFT code, 3 runs (30 to 114 atoms): 23 to 66 s each on 16 vCPUs (AMD EPYC)."]}